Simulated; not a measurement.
{"material": "amorphous Sr₀.₇Al₀.₃O₁.₁₅ on 4H-SiC", "family": "amorphous insulators on GaN and silicon carbide", "design": {"channel": "4H-SiC", "host": "Sr", "guest": "Al", "share": 0.3, "nitrogen": 0}, "what": "one periodic stack of amorphous Sr₀.₇Al₀.₃O₁.₁₅ and 4H-SiC(0001), with two interfaces", "formula": "Al14Sr33C120H24O66Si120", "method": "Quenched from the melt with the learned potential PET-MAD, and partly relaxed in r²SCAN with the channel's inner planes held. The barriers use this stack's line-up, HSE06 edges for the channel, and dielectric-dependent PBE0 edges for the vibrating glass. The channel is two mirrored halves, whose backs are capped with hydrogen and face each other across a gap.", "check_against_measurements": {"summary": "Barriers for holes were compared with 18 photoemission values from three groups, mostly of simple oxides on GaN. A change of insulator within one group's values was 0.63 eV off, against 1.03 eV for predicting no change, but among the metal oxides alone it was hardly better than predicting no change. Barriers for electrons failed the same check (1.6 eV off, no better than no change), and oxynitrides, the interface's own dipole and the other properties are unchecked.", "properties": {"barrier for holes": {"bar": "missed, with an error in a change of 0.63 eV, where 0.5 was allowed and predicting no change gives 1.03", "least_change_taken_as_resolved": "0.65 eV"}}, "failed": {"barrier for electrons": "an error in a change of 1.63 eV, against a bar of 0.50 and 1.60 for predicting no change"}}, "known_limit": "Against 12 measured cases on GaN and SiC, ten of this method's conduction edges were within about 0.8 eV, as often high as low. MgO's was about 3 eV too low, and that of an oxide of Al and Ti 1.5 eV too high. So a change in the barrier for electrons between insulators was no better than predicting none.", "caveats": ["By our own rule, a cell is partly crystallised if its cations' strongest Bragg peak is over half a perfect crystal's. Glassy ones have 0.15 to 0.4 of it, and some lie between.", "The hybrid's gaps of these glasses can miss those of real films by about 2 eV either way. Silica's is 9.9 eV against a measured 8.9 (Afanas'ev and Stesmans, 2000), and MgO's barriers on GaN are 2.3 eV for holes and 0.1 for electrons, against a measured 1.2 and 2.8 (Supardan and colleagues, 2019)."], "quench_ps": 13.8, "partly_crystallised": false, "strongest_bragg_peak_of_the_cations": 0.173, "barriers_ev": {"electrons": -0.339, "holes": 2.483}, "r2scan_gap_at_one_k_point_ev": 1.611, "largest_force_left_ev_angstrom": 0.218, "structure_from_learned_potential": {"lattice_angstrom": [[9.228, 5.328, 0.0], [-9.228, 5.328, 0.0], [0.0, 0.0, 50.655]], "sites_fractional": [["Si", 0.002, 0.5086, 0.541], ["Si", 0.1689, 0.8432, 0.5394], ["Si", 0.9978, 0.0004, 0.529], ["Si", 0.16, 0.3363, 0.5433], ["Si", 0.33, 0.6752, 0.5427], ["Si", 0.3281, 0.1674, 0.5428], ["Si", 0.5006, 0.5002, 0.5431], ["Si", 0.6675, 0.8289, 0.5423], ["Si", 0.4987, 0.0087, 0.5428], ["Si", 0.6712, 0.3371, 0.5429], ["Si", 0.8347, 0.6681, 0.5416], ["Si", 0.8306, 0.1652, 0.5418], ["C", 0.1674, 0.6732, 0.5279], ["C", 0.3341, 0.0069, 0.5281], ["C", 0.1642, 0.1715, 0.5284], ["C", 0.331, 0.5034, 0.5311], ["C", 0.5011, 0.8375, 0.5305], ["C", 0.499, 0.333, 0.5301], ["C", 0.6657, 0.6648, 0.5287], ["C", 0.8294, 0.9987, 0.5277], ["C", 0.6674, 0.1692, 0.529], ["C", 0.8343, 0.5026, 0.5285], ["C", 0.9993, 0.8343, 0.5268], ["C", 0.9972, 0.3365, 0.5294], ["Si", 0.1673, 0.6675, 0.4912], ["Si", 0.3348, 0.0018, 0.4914], ["Si", 0.1684, 0.1695, 0.4905], ["Si", 0.3329, 0.5012, 0.4926], ["Si", 0.4996, 0.8336, 0.4924], ["Si", 0.5005, 0.3331, 0.4924], ["Si", 0.6655, 0.6652, 0.4918], ["Si", 0.8307, 0.9995, 0.4901], ["Si", 0.6666, 0.1676, 0.492], ["Si", 0.8327, 0.4996, 0.4916], ["Si", 0.9997, 0.8317, 0.4898], ["Si", 0.9994, 0.3345, 0.4919], ["C", 0.1667, 0.5, 0.479], ["C", 0.3333, 0.8333, 0.479], ["C", 0.1667, 1.0, 0.479], ["C", 0.3333, 0.3333, 0.479], ["C", 0.5, 0.6667, 0.479], ["C", 0.5, 0.1667, 0.479], ["C", 0.6667, 0.5, 0.479], ["C", 0.8333, 0.8333, 0.479], ["C", 0.6667, 1.0, 0.479], ["C", 0.8333, 0.3333, 0.479], ["C", 0.0, 0.6667, 0.479], ["C", 0.0, 0.1667, 0.479], ["Si", 0.1667, 0.5, 0.4416], ["Si", 0.3333, 0.8333, 0.4416], ["Si", 0.1667, 1.0, 0.4416], ["Si", 0.3333, 0.3333, 0.4416], ["Si", 0.5, 0.6667, 0.4416], ["Si", 0.5, 0.1667, 0.4416], ["Si", 0.6667, 0.5, 0.4416], ["Si", 0.8333, 0.8333, 0.4416], ["Si", 0.6667, 1.0, 0.4416], ["Si", 0.8333, 0.3333, 0.4416], ["Si", 0.0, 0.6667, 0.4416], ["Si", 0.0, 0.1667, 0.4416], ["C", 0.1667, 0.6667, 0.4291], ["C", 0.3333, 0.0, 0.4291], ["C", 0.1667, 0.1667, 0.4291], ["C", 0.3333, 0.5, 0.4291], ["C", 0.5, 0.8333, 0.4291], ["C", 0.5, 0.3333, 0.4291], ["C", 0.6667, 0.6667, 0.4291], ["C", 0.8333, 0.0, 0.4291], ["C", 0.6667, 0.1667, 0.4291], ["C", 0.8333, 0.5, 0.4291], ["C", 0.0, 0.8333, 0.4291], ["C", 0.0, 0.3333, 0.4291], ["Si", 0.1667, 0.6667, 0.3919], ["Si", 0.3333, 0.0, 0.3919], ["Si", 0.1667, 0.1667, 0.3919], ["Si", 0.3333, 0.5, 0.3919], ["Si", 0.5, 0.8333, 0.3919], ["Si", 0.5, 0.3333, 0.3919], ["Si", 0.6667, 0.6667, 0.3919], ["Si", 0.8333, 0.0, 0.3919], ["Si", 0.6667, 0.1667, 0.3919], ["Si", 0.8333, 0.5, 0.3919], ["Si", 0.0, 0.8333, 0.3919], ["Si", 0.0, 0.3333, 0.3919], ["C", 1.0, 0.5, 0.3796], ["C", 0.1667, 0.8333, 0.3796], ["C", 0.0, 0.0, 0.3796], ["C", 0.1667, 0.3333, 0.3796], ["C", 0.3333, 0.6667, 0.3796], ["C", 0.3333, 0.1667, 0.3796], ["C", 0.5, 0.5, 0.3796], ["C", 0.6667, 0.8333, 0.3796], ["C", 0.5, 1.0, 0.3796], ["C", 0.6667, 0.3333, 0.3796], ["C", 0.8333, 0.6667, 0.3796], ["C", 0.8333, 0.1667, 0.3796], ["Si", 1.0, 0.5, 0.3422], ["Si", 0.1667, 0.8333, 0.3422], ["Si", 0.0, 0.0, 0.3422], ["Si", 0.1667, 0.3333, 0.3422], ["Si", 0.3333, 0.6667, 0.3422], ["Si", 0.3333, 0.1667, 0.3422], ["Si", 0.5, 0.5, 0.3422], ["Si", 0.6667, 0.8333, 0.3422], ["Si", 0.5, 1.0, 0.3422], ["Si", 0.6667, 0.3333, 0.3422], ["Si", 0.8333, 0.6667, 0.3422], ["Si", 0.8333, 0.1667, 0.3422], ["C", 0.1667, 0.6667, 0.3297], ["C", 0.3333, 0.0, 0.3297], ["C", 0.1667, 0.1667, 0.3297], ["C", 0.3333, 0.5, 0.3297], ["C", 0.5, 0.8333, 0.3297], ["C", 0.5, 0.3333, 0.3297], ["C", 0.6667, 0.6667, 0.3297], ["C", 0.8333, 0.0, 0.3297], ["C", 0.6667, 0.1667, 0.3297], ["C", 0.8333, 0.5, 0.3297], ["C", 0.0, 0.8333, 0.3297], ["C", 0.0, 0.3333, 0.3297], ["H", 0.1667, 0.6667, 0.3086], ["H", 0.3333, 0.0, 0.3086], ["H", 0.1667, 0.1667, 0.3086], ["H", 0.3333, 0.5, 0.3086], ["H", 0.5, 0.8333, 0.3086], ["H", 0.5, 0.3333, 0.3086], ["H", 0.6667, 0.6667, 0.3086], ["H", 0.8333, 0.0, 0.3086], ["H", 0.6667, 0.1667, 0.3086], ["H", 0.8333, 0.5, 0.3086], ["H", 0.0, 0.8333, 0.3086], ["H", 0.0, 0.3333, 0.3086], ["Si", 0.0021, 0.5044, 0.9979], ["Si", 0.1663, 0.8373, 0.9976], ["Si", 0.0068, 0.0055, 0.9995], ["Si", 0.1662, 0.3341, 0.0005], ["Si", 0.3327, 0.6668, 0.0018], ["Si", 0.338, 0.1744, 0.9977], ["Si", 0.4996, 0.5017, 0.0009], ["Si", 0.6653, 0.835, 0.0089], ["Si", 0.502, 0.0038, 0.9988], ["Si", 0.6683, 0.3398, 0.9974], ["Si", 0.8339, 0.6725, 0.9986], ["Si", 0.833, 0.1697, 0.9968], ["C", 0.1675, 0.6708, 0.0118], ["C", 0.3344, 0.0035, 0.0109], ["C", 0.1697, 0.1702, 0.0125], ["C", 0.3331, 0.5009, 0.0136], ["C", 0.4986, 0.8358, 0.0134], ["C", 0.5029, 0.3378, 0.0122], ["C", 0.6663, 0.6678, 0.0132], ["C", 0.8344, 0.0031, 0.0116], ["C", 0.6687, 0.1708, 0.011], ["C", 0.8352, 0.5051, 0.0111], ["C", 0.001, 0.8363, 0.0119], ["C", 0.9982, 0.3341, 0.0113], ["Si", 0.1658, 0.6672, 0.0492], ["Si", 0.3333, 0.0011, 0.0486], ["Si", 0.1679, 0.1671, 0.0494], ["Si", 0.3326, 0.4991, 0.0502], ["Si", 0.4987, 0.834, 0.0509], ["Si", 0.5002, 0.3332, 0.0492], ["Si", 0.6669, 0.6655, 0.0507], ["Si", 0.8347, 0.002, 0.0501], ["Si", 0.6673, 0.1685, 0.0486], ["Si", 0.834, 0.5008, 0.0487], ["Si", 0.0011, 0.8336, 0.0491], ["Si", 0.9989, 0.3336, 0.0489], ["C", 0.1667, 0.5, 0.062], ["C", 0.3333, 0.8333, 0.062], ["C", 0.1667, 1.0, 0.062], ["C", 0.3333, 0.3333, 0.062], ["C", 0.5, 0.6667, 0.062], ["C", 0.5, 0.1667, 0.062], ["C", 0.6667, 0.5, 0.062], ["C", 0.8333, 0.8333, 0.062], ["C", 0.6667, 1.0, 0.062], ["C", 0.8333, 0.3333, 0.062], ["C", 0.0, 0.6667, 0.062], ["C", 0.0, 0.1667, 0.062], ["Si", 0.1667, 0.5, 0.0994], ["Si", 0.3333, 0.8333, 0.0994], ["Si", 0.1667, 1.0, 0.0994], ["Si", 0.3333, 0.3333, 0.0994], ["Si", 0.5, 0.6667, 0.0994], ["Si", 0.5, 0.1667, 0.0994], ["Si", 0.6667, 0.5, 0.0994], ["Si", 0.8333, 0.8333, 0.0994], ["Si", 0.6667, 1.0, 0.0994], ["Si", 0.8333, 0.3333, 0.0994], ["Si", 0.0, 0.6667, 0.0994], ["Si", 0.0, 0.1667, 0.0994], ["C", 0.1667, 0.6667, 0.1119], ["C", 0.3333, 0.0, 0.1119], ["C", 0.1667, 0.1667, 0.1119], ["C", 0.3333, 0.5, 0.1119], ["C", 0.5, 0.8333, 0.1119], ["C", 0.5, 0.3333, 0.1119], ["C", 0.6667, 0.6667, 0.1119], ["C", 0.8333, 0.0, 0.1119], ["C", 0.6667, 0.1667, 0.1119], ["C", 0.8333, 0.5, 0.1119], ["C", 0.0, 0.8333, 0.1119], ["C", 0.0, 0.3333, 0.1119], ["Si", 0.1667, 0.6667, 0.1491], ["Si", 0.3333, 0.0, 0.1491], ["Si", 0.1667, 0.1667, 0.1491], ["Si", 0.3333, 0.5, 0.1491], ["Si", 0.5, 0.8333, 0.1491], ["Si", 0.5, 0.3333, 0.1491], ["Si", 0.6667, 0.6667, 0.1491], ["Si", 0.8333, 0.0, 0.1491], ["Si", 0.6667, 0.1667, 0.1491], ["Si", 0.8333, 0.5, 0.1491], ["Si", 0.0, 0.8333, 0.1491], ["Si", 0.0, 0.3333, 0.1491], ["C", 1.0, 0.5, 0.1614], ["C", 0.1667, 0.8333, 0.1614], ["C", 0.0, 0.0, 0.1614], ["C", 0.1667, 0.3333, 0.1614], ["C", 0.3333, 0.6667, 0.1614], ["C", 0.3333, 0.1667, 0.1614], ["C", 0.5, 0.5, 0.1614], ["C", 0.6667, 0.8333, 0.1614], ["C", 0.5, 1.0, 0.1614], ["C", 0.6667, 0.3333, 0.1614], ["C", 0.8333, 0.6667, 0.1614], ["C", 0.8333, 0.1667, 0.1614], ["Si", 1.0, 0.5, 0.1988], ["Si", 0.1667, 0.8333, 0.1988], ["Si", 0.0, 0.0, 0.1988], ["Si", 0.1667, 0.3333, 0.1988], ["Si", 0.3333, 0.6667, 0.1988], ["Si", 0.3333, 0.1667, 0.1988], ["Si", 0.5, 0.5, 0.1988], ["Si", 0.6667, 0.8333, 0.1988], ["Si", 0.5, 1.0, 0.1988], ["Si", 0.6667, 0.3333, 0.1988], ["Si", 0.8333, 0.6667, 0.1988], ["Si", 0.8333, 0.1667, 0.1988], ["C", 0.1667, 0.6667, 0.2113], ["C", 0.3333, 0.0, 0.2113], ["C", 0.1667, 0.1667, 0.2113], ["C", 0.3333, 0.5, 0.2113], ["C", 0.5, 0.8333, 0.2113], ["C", 0.5, 0.3333, 0.2113], ["C", 0.6667, 0.6667, 0.2113], ["C", 0.8333, 0.0, 0.2113], ["C", 0.6667, 0.1667, 0.2113], ["C", 0.8333, 0.5, 0.2113], ["C", 0.0, 0.8333, 0.2113], ["C", 0.0, 0.3333, 0.2113], ["H", 0.1667, 0.6667, 0.2324], ["H", 0.3333, 0.0, 0.2324], ["H", 0.1667, 0.1667, 0.2324], ["H", 0.3333, 0.5, 0.2324], ["H", 0.5, 0.8333, 0.2324], ["H", 0.5, 0.3333, 0.2324], ["H", 0.6667, 0.6667, 0.2324], ["H", 0.8333, 0.0, 0.2324], ["H", 0.6667, 0.1667, 0.2324], ["H", 0.8333, 0.5, 0.2324], ["H", 0.0, 0.8333, 0.2324], ["H", 0.0, 0.3333, 0.2324], ["O", 0.4929, 0.925, 0.8992], ["Sr", 0.6474, 0.1643, 0.9355], ["Sr", 0.462, 0.9778, 0.8222], ["O", 0.7037, 0.4517, 0.6932], ["Sr", 0.376, 0.6567, 0.8859], ["O", 0.4947, 0.5153, 0.9686], ["Sr", 0.0857, 0.8333, 0.8203], ["Al", 0.7096, 0.1663, 0.6539], ["O", 0.3084, 0.6874, 0.5756], ["O", 0.8599, 0.6835, 0.5723], ["O", 0.5311, 0.0943, 0.7716], ["O", 0.2432, 0.3506, 0.684], ["Al", 0.7197, 0.4646, 0.6584], ["Sr", 0.0074, 0.3952, 0.6885], ["Sr", 0.8763, 0.3346, 0.6018], ["O", 0.626, 0.477, 0.829], ["O", 0.6364, 0.5421, 0.8849], ["Sr", 0.6417, 0.5481, 0.7308], ["O", 0.3592, 0.4399, 0.8549], ["O", 0.1245, 0.7325, 0.621], ["O", 0.8266, 0.3788, 0.9114], ["O", 0.8343, 0.1589, 0.9646], ["Sr", 0.5959, 0.1871, 0.7181], ["Sr", 0.3182, 0.5743, 0.8206], ["O", 0.9761, 0.69, 0.8611], ["Sr", 0.5636, 0.3369, 0.7848], ["O", 0.327, 0.8224, 0.7467], ["Al", 0.8997, 0.7336, 0.7693], ["O", 0.0227, 0.5326, 0.5734], ["O", 0.9304, 0.8847, 0.6207], ["O", 0.7984, 0.1092, 0.6312], ["Al", 0.437, 0.0418, 0.8855], ["O", 0.5395, 0.1542, 0.8581], ["O", 0.4663, 0.7096, 0.6321], ["O", 0.2579, 0.7272, 0.8457], ["Sr", 0.7061, 0.6523, 0.6055], ["O", 0.6175, 0.9549, 0.7342], ["O", 0.0116, 0.5117, 0.9661], ["O", 0.2527, 0.9501, 0.8716], ["Sr", 0.9431, 0.7404, 0.6981], ["Al", 0.4458, 0.6476, 0.7691], ["O", 0.2615, 0.5252, 0.7741], ["O", 0.0066, 0.0155, 0.9681], ["O", 0.6047, 0.7026, 0.8405], ["O", 0.4391, 0.2952, 0.7415], ["O", 0.5419, 0.5764, 0.7858], ["Al", 0.3361, 0.5054, 0.9561], ["Al", 0.1496, 0.7039, 0.5875], ["O", 0.103, 0.9174, 0.6634], ["Sr", 0.8672, 0.0547, 0.729], ["O", 0.409, 0.7749, 0.6937], ["Al", 0.5474, 0.5283, 0.8555], ["Sr", 0.0186, 0.0526, 0.5868], ["Sr", 0.767, 0.4137, 0.8689], ["O", 0.3458, 0.6613, 0.9697], ["O", 0.337, 0.9961, 0.7058], ["Sr", 0.6025, 0.9365, 0.6026], ["Sr", 0.5235, 0.3875, 0.931], ["O", 0.691, 0.7936, 0.6944], ["Sr", 0.3342, 0.195, 0.8503], ["Al", 0.4998, 0.9263, 0.7611], ["O", 0.1595, 0.8369, 0.9653], ["Sr", 0.4906, 0.2211, 0.6037], ["O", 0.1623, 0.85, 0.571], ["Al", 0.6668, 0.6474, 0.8119], ["Al", 0.5559, 0.8003, 0.7133], ["O", 0.3251, 0.5011, 0.9225], ["Sr", 0.3065, 0.1557, 0.676], ["Sr", 0.8347, 0.7914, 0.8746], ["O", 0.3018, 0.0737, 0.8095], ["O", 0.925, 0.87, 0.9152], ["Sr", 0.4714, 0.5712, 0.6686], ["O", 0.8961, 0.8345, 0.7416], ["O", 0.8328, 0.1414, 0.5731], ["O", 0.2963, 0.1602, 0.574], ["O", 0.1145, 0.6644, 0.7074], ["O", 0.6883, 0.3423, 0.5747], ["O", 0.6885, 0.829, 0.5737], ["Sr", 0.2603, 0.3806, 0.7332], ["O", 0.3445, 0.1896, 0.9662], ["O", 0.815, 0.6846, 0.9673], ["Sr", 0.3307, 0.8133, 0.9382], ["O", 0.5237, 0.084, 0.6442], ["O", 0.8033, 0.5429, 0.7622], ["O", 0.557, 0.429, 0.6415], ["O", 0.493, 0.025, 0.5743], ["Sr", 0.2681, 0.0201, 0.7597], ["Sr", 0.3435, 0.8373, 0.6518], ["O", 0.6653, 0.3458, 0.9657], ["O", 0.0071, 0.3143, 0.7312], ["Sr", 0.3318, 0.5089, 0.6015], ["O", 0.0798, 0.7805, 0.7759], ["O", 0.7716, 0.1482, 0.6857], ["O", 0.4264, 0.1524, 0.9102], ["O", 0.8551, 0.6473, 0.6509], ["O", 0.7911, 0.3554, 0.647], ["O", 0.1436, 0.3218, 0.5752], ["Sr", 0.1727, 0.0295, 0.9352], ["Al", 0.1565, 0.7548, 0.872], ["O", 0.8423, 0.7636, 0.8013], ["Sr", 0.8474, 0.9623, 0.6589], ["Sr", 0.9358, 0.6278, 0.9334], ["Sr", 0.0203, 0.3598, 0.9335], ["O", 0.507, 0.9838, 0.9675], ["O", 0.5039, 0.5001, 0.5752], ["Sr", 0.7851, 0.8785, 0.9484], ["Sr", 0.0721, 0.5673, 0.755], ["Al", 0.2907, 0.8146, 0.7128], ["O", 0.1647, 0.6773, 0.9019], ["Al", 0.0119, 0.7967, 0.6367], ["O", 0.181, 0.352, 0.9683], ["O", 0.4949, 0.8117, 0.7865], ["O", 0.4804, 0.6476, 0.735]]}, "structure_after_r2scan": {"lattice_angstrom": [[9.228, 5.328, 0.0], [-9.228, 5.328, 0.0], [0.0, 0.0, 50.655]], "sites_fractional": [["Si", 0.0006, 0.503, 0.5409], ["Si", 0.1702, 0.8402, 0.5398], ["Si", 0.0009, 0.0008, 0.5292], ["Si", 0.158, 0.3304, 0.5433], ["Si", 0.3308, 0.6701, 0.5425], ["Si", 0.3282, 0.1653, 0.5426], ["Si", 0.5006, 0.4988, 0.5425], ["Si", 0.6724, 0.8281, 0.5419], ["Si", 0.4994, 0.007, 0.5425], ["Si", 0.6702, 0.3356, 0.543], ["Si", 0.8368, 0.6681, 0.5413], ["Si", 0.8305, 0.1622, 0.5414], ["C", 0.1674, 0.6697, 0.5283], ["C", 0.3342, 0.004, 0.5282], ["C", 0.1664, 0.1706, 0.5281], ["C", 0.3304, 0.4999, 0.531], ["C", 0.5028, 0.8354, 0.5312], ["C", 0.4992, 0.3317, 0.5301], ["C", 0.6668, 0.663, 0.5286], ["C", 0.8317, 0.9976, 0.5273], ["C", 0.6674, 0.168, 0.5291], ["C", 0.8343, 0.501, 0.5288], ["C", 0.0017, 0.8342, 0.527], ["C", 0.9967, 0.3332, 0.5293], ["Si", 0.1674, 0.667, 0.4914], ["Si", 0.3346, 0.0013, 0.4915], ["Si", 0.1685, 0.1692, 0.4903], ["Si", 0.3324, 0.5003, 0.4925], ["Si", 0.5001, 0.8331, 0.4925], ["Si", 0.5006, 0.3327, 0.4924], ["Si", 0.6658, 0.6649, 0.4917], ["Si", 0.8312, 0.9994, 0.49], ["Si", 0.6667, 0.1677, 0.492], ["Si", 0.8325, 0.4992, 0.4917], ["Si", 0.0, 0.8318, 0.4898], ["Si", 0.9992, 0.3339, 0.4919], ["C", 0.1667, 0.5, 0.479], ["C", 0.3333, 0.8333, 0.479], ["C", 0.1667, 1.0, 0.479], ["C", 0.3333, 0.3333, 0.479], ["C", 0.5, 0.6667, 0.479], ["C", 0.5, 0.1667, 0.479], ["C", 0.6667, 0.5, 0.479], ["C", 0.8333, 0.8333, 0.479], ["C", 0.6667, 1.0, 0.479], ["C", 0.8333, 0.3333, 0.479], ["C", 0.0, 0.6667, 0.479], ["C", 0.0, 0.1667, 0.479], ["Si", 0.1667, 0.5, 0.4416], ["Si", 0.3333, 0.8333, 0.4416], ["Si", 0.1667, 1.0, 0.4416], ["Si", 0.3333, 0.3333, 0.4416], ["Si", 0.5, 0.6667, 0.4416], ["Si", 0.5, 0.1667, 0.4416], ["Si", 0.6667, 0.5, 0.4416], ["Si", 0.8333, 0.8333, 0.4416], ["Si", 0.6667, 1.0, 0.4416], ["Si", 0.8333, 0.3333, 0.4416], ["Si", 0.0, 0.6667, 0.4416], ["Si", 0.0, 0.1667, 0.4416], ["C", 0.1667, 0.6667, 0.4291], ["C", 0.3333, 0.0, 0.4291], ["C", 0.1667, 0.1667, 0.4291], ["C", 0.3333, 0.5, 0.4291], ["C", 0.5, 0.8333, 0.4291], ["C", 0.5, 0.3333, 0.4291], ["C", 0.6667, 0.6667, 0.4291], ["C", 0.8333, 0.0, 0.4291], ["C", 0.6667, 0.1667, 0.4291], ["C", 0.8333, 0.5, 0.4291], ["C", 0.0, 0.8333, 0.4291], ["C", 0.0, 0.3333, 0.4291], ["Si", 0.1667, 0.6667, 0.3919], ["Si", 0.3333, 0.0, 0.3919], ["Si", 0.1667, 0.1667, 0.3919], ["Si", 0.3333, 0.5, 0.3919], ["Si", 0.5, 0.8333, 0.3919], ["Si", 0.5, 0.3333, 0.3919], ["Si", 0.6667, 0.6667, 0.3919], ["Si", 0.8333, 0.0, 0.3919], ["Si", 0.6667, 0.1667, 0.3919], ["Si", 0.8333, 0.5, 0.3919], ["Si", 0.0, 0.8333, 0.3919], ["Si", 0.0, 0.3333, 0.3919], ["C", 1.0, 0.5, 0.3796], ["C", 0.1667, 0.8333, 0.3796], ["C", 0.0, 0.0, 0.3796], ["C", 0.1667, 0.3333, 0.3796], ["C", 0.3333, 0.6667, 0.3796], ["C", 0.3333, 0.1667, 0.3796], ["C", 0.5, 0.5, 0.3796], ["C", 0.6667, 0.8333, 0.3796], ["C", 0.5, 1.0, 0.3796], ["C", 0.6667, 0.3333, 0.3796], ["C", 0.8333, 0.6667, 0.3796], ["C", 0.8333, 0.1667, 0.3796], ["Si", 1.0, 0.5, 0.3422], ["Si", 0.1667, 0.8333, 0.3422], ["Si", 0.0, 0.0, 0.3422], ["Si", 0.1667, 0.3333, 0.3422], ["Si", 0.3333, 0.6667, 0.3422], ["Si", 0.3333, 0.1667, 0.3422], ["Si", 0.5, 0.5, 0.3422], ["Si", 0.6667, 0.8333, 0.3422], ["Si", 0.5, 1.0, 0.3422], ["Si", 0.6667, 0.3333, 0.3422], ["Si", 0.8333, 0.6667, 0.3422], ["Si", 0.8333, 0.1667, 0.3422], ["C", 0.1667, 0.6667, 0.3297], ["C", 0.3333, 0.0, 0.3297], ["C", 0.1667, 0.1667, 0.3297], ["C", 0.3333, 0.5, 0.3297], ["C", 0.5, 0.8333, 0.3297], ["C", 0.5, 0.3333, 0.3297], ["C", 0.6667, 0.6667, 0.3297], ["C", 0.8333, 0.0, 0.3297], ["C", 0.6667, 0.1667, 0.3297], ["C", 0.8333, 0.5, 0.3297], ["C", 0.0, 0.8333, 0.3297], ["C", 0.0, 0.3333, 0.3297], ["H", 0.1667, 0.6667, 0.3086], ["H", 0.3333, 0.0, 0.3086], ["H", 0.1667, 0.1667, 0.3086], ["H", 0.3333, 0.5, 0.3086], ["H", 0.5, 0.8333, 0.3086], ["H", 0.5, 0.3333, 0.3086], ["H", 0.6667, 0.6667, 0.3086], ["H", 0.8333, 0.0, 0.3086], ["H", 0.6667, 0.1667, 0.3086], ["H", 0.8333, 0.5, 0.3086], ["H", 0.0, 0.8333, 0.3086], ["H", 0.0, 0.3333, 0.3086], ["Si", 0.002, 0.5008, 0.9983], ["Si", 0.1653, 0.8338, 0.9981], ["Si", 0.005, 0.0018, 0.9997], ["Si", 0.1656, 0.3313, 0.0011], ["Si", 0.3333, 0.6635, 0.0014], ["Si", 0.3361, 0.1699, 0.9981], ["Si", 0.501, 0.499, 0.0013], ["Si", 0.6653, 0.833, 0.0091], ["Si", 0.5002, 0.9994, 0.9992], ["Si", 0.6681, 0.3367, 0.9976], ["Si", 0.8346, 0.6697, 0.9992], ["Si", 0.8333, 0.1666, 0.9975], ["C", 0.1681, 0.668, 0.0117], ["C", 0.3335, 0.0006, 0.0112], ["C", 0.1686, 0.167, 0.0125], ["C", 0.3338, 0.4986, 0.0135], ["C", 0.498, 0.8325, 0.0134], ["C", 0.5024, 0.3342, 0.0121], ["C", 0.6668, 0.6661, 0.0133], ["C", 0.8344, 0.0008, 0.012], ["C", 0.6678, 0.1678, 0.0109], ["C", 0.835, 0.5021, 0.0112], ["C", 0.0009, 0.834, 0.0122], ["C", 0.9984, 0.3319, 0.0117], ["Si", 0.1662, 0.6667, 0.0491], ["Si", 0.3332, 0.0006, 0.0487], ["Si", 0.1677, 0.1663, 0.0494], ["Si", 0.3326, 0.4988, 0.0501], ["Si", 0.4985, 0.8332, 0.0509], ["Si", 0.5, 0.3325, 0.0492], ["Si", 0.6668, 0.6655, 0.0508], ["Si", 0.8344, 0.0012, 0.0503], ["Si", 0.6671, 0.168, 0.0486], ["Si", 0.834, 0.5002, 0.0487], ["Si", 0.0011, 0.8333, 0.0492], ["Si", 0.9988, 0.3331, 0.049], ["C", 0.1667, 0.5, 0.062], ["C", 0.3333, 0.8333, 0.062], ["C", 0.1667, 1.0, 0.062], ["C", 0.3333, 0.3333, 0.062], ["C", 0.5, 0.6667, 0.062], ["C", 0.5, 0.1667, 0.062], ["C", 0.6667, 0.5, 0.062], ["C", 0.8333, 0.8333, 0.062], ["C", 0.6667, 1.0, 0.062], ["C", 0.8333, 0.3333, 0.062], ["C", 0.0, 0.6667, 0.062], ["C", 0.0, 0.1667, 0.062], ["Si", 0.1667, 0.5, 0.0994], ["Si", 0.3333, 0.8333, 0.0994], ["Si", 0.1667, 1.0, 0.0994], ["Si", 0.3333, 0.3333, 0.0994], ["Si", 0.5, 0.6667, 0.0994], ["Si", 0.5, 0.1667, 0.0994], ["Si", 0.6667, 0.5, 0.0994], ["Si", 0.8333, 0.8333, 0.0994], ["Si", 0.6667, 1.0, 0.0994], ["Si", 0.8333, 0.3333, 0.0994], ["Si", 0.0, 0.6667, 0.0994], ["Si", 0.0, 0.1667, 0.0994], ["C", 0.1667, 0.6667, 0.1119], ["C", 0.3333, 0.0, 0.1119], ["C", 0.1667, 0.1667, 0.1119], ["C", 0.3333, 0.5, 0.1119], ["C", 0.5, 0.8333, 0.1119], ["C", 0.5, 0.3333, 0.1119], ["C", 0.6667, 0.6667, 0.1119], ["C", 0.8333, 0.0, 0.1119], ["C", 0.6667, 0.1667, 0.1119], ["C", 0.8333, 0.5, 0.1119], ["C", 0.0, 0.8333, 0.1119], ["C", 0.0, 0.3333, 0.1119], ["Si", 0.1667, 0.6667, 0.1491], ["Si", 0.3333, 0.0, 0.1491], ["Si", 0.1667, 0.1667, 0.1491], ["Si", 0.3333, 0.5, 0.1491], ["Si", 0.5, 0.8333, 0.1491], ["Si", 0.5, 0.3333, 0.1491], ["Si", 0.6667, 0.6667, 0.1491], ["Si", 0.8333, 0.0, 0.1491], ["Si", 0.6667, 0.1667, 0.1491], ["Si", 0.8333, 0.5, 0.1491], ["Si", 0.0, 0.8333, 0.1491], ["Si", 0.0, 0.3333, 0.1491], ["C", 1.0, 0.5, 0.1614], ["C", 0.1667, 0.8333, 0.1614], ["C", 0.0, 0.0, 0.1614], ["C", 0.1667, 0.3333, 0.1614], ["C", 0.3333, 0.6667, 0.1614], ["C", 0.3333, 0.1667, 0.1614], ["C", 0.5, 0.5, 0.1614], ["C", 0.6667, 0.8333, 0.1614], ["C", 0.5, 1.0, 0.1614], ["C", 0.6667, 0.3333, 0.1614], ["C", 0.8333, 0.6667, 0.1614], ["C", 0.8333, 0.1667, 0.1614], ["Si", 1.0, 0.5, 0.1988], ["Si", 0.1667, 0.8333, 0.1988], ["Si", 0.0, 0.0, 0.1988], ["Si", 0.1667, 0.3333, 0.1988], ["Si", 0.3333, 0.6667, 0.1988], ["Si", 0.3333, 0.1667, 0.1988], ["Si", 0.5, 0.5, 0.1988], ["Si", 0.6667, 0.8333, 0.1988], ["Si", 0.5, 1.0, 0.1988], ["Si", 0.6667, 0.3333, 0.1988], ["Si", 0.8333, 0.6667, 0.1988], ["Si", 0.8333, 0.1667, 0.1988], ["C", 0.1667, 0.6667, 0.2113], ["C", 0.3333, 0.0, 0.2113], ["C", 0.1667, 0.1667, 0.2113], ["C", 0.3333, 0.5, 0.2113], ["C", 0.5, 0.8333, 0.2113], ["C", 0.5, 0.3333, 0.2113], ["C", 0.6667, 0.6667, 0.2113], ["C", 0.8333, 0.0, 0.2113], ["C", 0.6667, 0.1667, 0.2113], ["C", 0.8333, 0.5, 0.2113], ["C", 0.0, 0.8333, 0.2113], ["C", 0.0, 0.3333, 0.2113], ["H", 0.1667, 0.6667, 0.2324], ["H", 0.3333, 0.0, 0.2324], ["H", 0.1667, 0.1667, 0.2324], ["H", 0.3333, 0.5, 0.2324], ["H", 0.5, 0.8333, 0.2324], ["H", 0.5, 0.3333, 0.2324], ["H", 0.6667, 0.6667, 0.2324], ["H", 0.8333, 0.0, 0.2324], ["H", 0.6667, 0.1667, 0.2324], ["H", 0.8333, 0.5, 0.2324], ["H", 0.0, 0.8333, 0.2324], ["H", 0.0, 0.3333, 0.2324], ["O", 0.4936, 0.8848, 0.8999], ["Sr", 0.6508, 0.1533, 0.9375], ["Sr", 0.4484, 0.9212, 0.825], ["O", 0.6837, 0.4296, 0.6909], ["Sr", 0.3774, 0.6219, 0.8879], ["O", 0.4996, 0.5102, 0.9689], ["Sr", 0.0765, 0.7732, 0.8221], ["Al", 0.689, 0.1322, 0.6558], ["O", 0.3112, 0.6774, 0.576], ["O", 0.8678, 0.6913, 0.5721], ["O", 0.5148, 0.0212, 0.7759], ["O", 0.2419, 0.3019, 0.6858], ["Al", 0.7135, 0.4327, 0.6567], ["Sr", 0.0107, 0.3276, 0.6904], ["Sr", 0.8651, 0.3141, 0.6016], ["O", 0.6129, 0.419, 0.8307], ["O", 0.627, 0.5015, 0.8859], ["Sr", 0.6384, 0.4912, 0.7332], ["O", 0.3471, 0.3856, 0.8563], ["O", 0.1274, 0.7064, 0.6206], ["O", 0.8272, 0.3543, 0.9118], ["O", 0.8361, 0.1542, 0.9654], ["Sr", 0.573, 0.1086, 0.7181], ["Sr", 0.3087, 0.5232, 0.8225], ["O", 0.9687, 0.6453, 0.8638], ["Sr", 0.5572, 0.2714, 0.7861], ["O", 0.3177, 0.7511, 0.7492], ["Al", 0.894, 0.6636, 0.7711], ["O", 0.0178, 0.5197, 0.5735], ["O", 0.9339, 0.8655, 0.6247], ["O", 0.7424, 0.0584, 0.6301], ["Al", 0.4369, 0.0011, 0.8867], ["O", 0.5358, 0.109, 0.8588], ["O", 0.4888, 0.6879, 0.6344], ["O", 0.2439, 0.6725, 0.8473], ["Sr", 0.7033, 0.6208, 0.6049], ["O", 0.6074, 0.8928, 0.7369], ["O", 0.0103, 0.5035, 0.9664], ["O", 0.2524, 0.9014, 0.8727], ["Sr", 0.9386, 0.6837, 0.6975], ["Al", 0.4344, 0.5775, 0.7705], ["O", 0.2517, 0.4525, 0.7763], ["O", 0.0008, 0.0072, 0.9681], ["O", 0.5919, 0.6468, 0.8399], ["O", 0.4384, 0.229, 0.7424], ["O", 0.5387, 0.5099, 0.7852], ["Al", 0.3396, 0.4957, 0.9569], ["Al", 0.1491, 0.6891, 0.5868], ["O", 0.1196, 0.8582, 0.6649], ["Sr", 0.8563, 0.9771, 0.7298], ["O", 0.3984, 0.7214, 0.6957], ["Al", 0.535, 0.4769, 0.8563], ["Sr", 0.9815, 0.0043, 0.5866], ["Sr", 0.7584, 0.3718, 0.8699], ["O", 0.3472, 0.654, 0.9689], ["O", 0.3097, 0.9256, 0.7107], ["Sr", 0.5686, 0.8911, 0.5993], ["Sr", 0.5028, 0.3561, 0.9322], ["O", 0.6823, 0.745, 0.6972], ["Sr", 0.3255, 0.1428, 0.8514], ["Al", 0.4889, 0.8578, 0.7641], ["O", 0.1559, 0.8305, 0.9659], ["Sr", 0.481, 0.1985, 0.6031], ["O", 0.1658, 0.841, 0.5717], ["Al", 0.6564, 0.5856, 0.8123], ["Al", 0.5407, 0.7387, 0.7157], ["O", 0.3326, 0.469, 0.9235], ["Sr", 0.3007, 0.0966, 0.6784], ["Sr", 0.8216, 0.7465, 0.8751], ["O", 0.287, 0.0132, 0.8112], ["O", 0.917, 0.8457, 0.9146], ["Sr", 0.4707, 0.5163, 0.6703], ["O", 0.8905, 0.7636, 0.7432], ["O", 0.8279, 0.1323, 0.5726], ["O", 0.2975, 0.1572, 0.5739], ["O", 0.0994, 0.5929, 0.71], ["O", 0.6836, 0.3411, 0.5752], ["O", 0.704, 0.8297, 0.5733], ["Sr", 0.2562, 0.3123, 0.7351], ["O", 0.3391, 0.1794, 0.9663], ["O", 0.816, 0.6794, 0.9678], ["Sr", 0.3233, 0.806, 0.9386], ["O", 0.4978, 0.0635, 0.6563], ["O", 0.7982, 0.4726, 0.7645], ["O", 0.559, 0.4036, 0.638], ["O", 0.4932, 0.0213, 0.5742], ["Sr", 0.2565, 0.95, 0.7617], ["Sr", 0.3324, 0.8012, 0.6553], ["O", 0.6661, 0.3419, 0.9656], ["O", 0.0033, 0.2382, 0.7326], ["Sr", 0.3261, 0.4864, 0.6014], ["O", 0.0728, 0.7099, 0.7783], ["O", 0.7596, 0.1001, 0.6856], ["O", 0.42, 0.1106, 0.911], ["O", 0.8533, 0.6124, 0.6494], ["O", 0.7834, 0.3192, 0.6481], ["O", 0.1386, 0.3111, 0.5751], ["Sr", 0.1623, 0.0128, 0.9363], ["Al", 0.1491, 0.7059, 0.8742], ["O", 0.834, 0.6987, 0.8024], ["Sr", 0.7691, 0.888, 0.6561], ["Sr", 0.9174, 0.5996, 0.9349], ["Sr", 0.028, 0.3553, 0.9339], ["O", 0.5009, 0.9735, 0.968], ["O", 0.5041, 0.5022, 0.5746], ["Sr", 0.7804, 0.8632, 0.9484], ["Sr", 0.0611, 0.4953, 0.7569], ["Al", 0.273, 0.7456, 0.7157], ["O", 0.163, 0.6324, 0.9041], ["Al", 0.0134, 0.7661, 0.6373], ["O", 0.1815, 0.3473, 0.9689], ["O", 0.4841, 0.7395, 0.7887], ["O", 0.4675, 0.5815, 0.7361]]}, "definitions": "The barrier for holes is the channel's valence edge less the insulator's, and that for electrons is the insulator's conduction edge less the channel's. By our own rule, the glass's valence edge passes over one filled level for every 20 anions, which in oxides usually puts it 0.2 to 0.7 eV under the highest, and with nitrogen can put it further. Its conduction edge passes over up to as many empty levels that are spread over fewer than ten atoms.", "run_times": ["r²SCAN and HSE06 on the channel's crystal (8 atoms): 8 s on 16 vCPUs (Intel Xeon).", "melt, quench and vibrations of the glass with PET-MAD, 6 runs (114 atoms): 2,126 to 2,203 s each on 4 vCPUs (AMD EPYC).", "r²SCAN relaxation of the glass in the DFT code, 6 runs (114 atoms): 162 to 556 s each on 16 vCPUs (AMD EPYC, Intel Xeon).", "levels of the glass in the DFT code, once with HSE06 and twice with dielectric-dependent PBE0, 6 runs (114 atoms): 250 to 429 s each on 16 vCPUs (AMD EPYC).", "melt and quench of the insulator on the channel with PET-MAD, 10 runs (281 atoms): 863 to 1,657 s each on 16 vCPUs (AMD EPYC, Intel Xeon).", "r²SCAN relaxation of the stack in the DFT code, 10 runs (377 atoms): 230 to 572 s each on 16 vCPUs (AMD EPYC, Intel Xeon)."]}